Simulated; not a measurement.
{"formula": "YbTe", "space_group": "Fm-3m", "property": "the elastic constants, and the bulk, shear and Young's moduli", "method": {"name": "small strains, starting from the crystal as relaxed in PBE", "program": "our DFT code", "run_in": "PBE", "as_run": ["Our DFT code strained the relaxed crystal, in PBE."], "in_general": "The cell is strained slightly along each independent direction, its atoms are relaxed, and the elastic constants are read from the stresses, in the ground state's own method and magnetic order. The moduli are Hill's means for a dense polycrystal at 0 K. They say how a perfect crystal gives at first, and nothing of when it yields or breaks. Our DFT code, VASP or ABINIT gives the forces and stresses, and our own scripts fit the constants to them. Outside our DFT code they also relax the atoms, and they correct VASP's stress for its cutoff."}, "notes": ["Our DFT code strained the relaxed crystal, in PBE."], "structure": {"cell": {"a": 6.301}, "sites": [["Yb", "4a", 0, 0, 0], ["Te", "4b", 0.5, 0.5, 0.5]], "relaxed_in": "PBE", "starting_structure": "a measured one from the Crystallography Open Database"}, "values": {"bulk_modulus_in_GPa": 38, "shear_modulus_in_GPa": 27, "Young's_modulus_in_GPa": 66}, "notes_on_the_results": {"notes": ["Elastic constants in GPa (atoms relaxed under strains of about 2%): C₁₁ = 99.4, C₁₂ = 7.2, C₄₄ = 19.0.", "A polycrystal, by Hill's mean: bulk modulus 37.9 GPa, shear modulus 27.3 GPa, Young's modulus 66.1 GPa, Poisson's ratio 0.21."]}, "run_times": {"this_calculation": ["Our DFT code, PBE relaxation in a fixed cell for the elastic constants, 2 runs (2 atoms, 18×18×18 k-mesh, 1 step): 11 to 23 s each on 16 vCPUs (Intel Xeon)."]}}